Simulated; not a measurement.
{"formula": "AgMgPO4", "space_group": "I-4", "property": "elastic stiffness", "method": {"name": "r²SCAN, from the stresses under strains of about 1% with the atoms relaxed, at 0 K", "program": "dft", "known_error": "In our tests of r²SCAN on semiconductors and insulators without moments, the bulk modulus was typically 6% from the measured one (167 crystals), and the shear modulus 4%, mostly too high (57)."}, "notes": ["The constants are the independent ones, in Voigt's notation, with x along a and y in the plane of a and b.", "The first three moduli are a polycrystal's, as Hill's means of Reuss's and Voigt's bounds, and they give the sound speeds and the Debye temperature. The hydrostatic bulk modulus is a single crystal's, in the limit of zero pressure. The minimum conductivity is Cahill's estimate of what vibrations alone would carry in the same solid fully disordered, at high temperature, and isn't the crystal's.", "An elastically stable crystal can still have unstable vibrations.", "The remaining notes are on the crystal's structure and ground state.", "r²SCAN puts Cu's and Ag's filled d levels too high, so such a compound's gap is typically 0.8 to 1.5 eV too narrow, and can close."], "caution": "The crystal's structure or ground state is in some doubt; see the notes after the results.", "values": {"bulk_modulus_GPa": 74.4, "shear_modulus_GPa": 19.3, "young_modulus_GPa": 53.2, "poisson_ratio": 0.38, "elastically_stable": true, "elastic_constants_GPa": {"C11": 103, "C12": 54.7, "C13": 66.1, "C33": 89.4, "C44": 20.9, "C66": 21.1, "C16": 0.8}, "density_g_per_cm3": 3.75, "hydrostatic_bulk_modulus_GPa": 74.4, "bulk_modulus_bounds_GPa": [74.4, 74.4], "shear_modulus_bounds_GPa": [18.7, 19.9], "universal_anisotropy_index": 0.31, "bulk_over_shear_modulus": 3.86, "young_moduli_along_x_y_z_GPa": [53.8, 53.8, 34.1], "linear_compressibilities_along_x_y_z_per_TPa": [4.33, 4.33, 4.79], "longitudinal_sound_speed_km_per_s": 5.17, "transverse_sound_speed_km_per_s": 2.27, "mean_sound_speed_km_per_s": 2.56, "debye_temperature_K": 313, "minimum_lattice_thermal_conductivity_W_per_m_K": 0.91}, "structure": {"cell": {"a": 5.133, "c": 7.637}, "sites": [["Ag", "2a", 0, 0, 0], ["Mg", "2b", 0, 0, 0.5], ["P", "2c", 0, 0.5, 0.25], ["O", "8g", 0.133, 0.2917, 0.3646]], "relaxed_in": "r²SCAN", "starting_structure": "a calculated one from the Alexandria database"}, "ground_state": {"method": "r²SCAN", "program": "dft", "energy_above_hull_meV_per_atom": 38, "magnetic_order": "none"}, "notes_on_the_results": {"notes": ["The remaining notes are on the crystal's structure and ground state.", "The crystal lies 38 meV per atom above another structure of this formula, one built by analogy with a form of AgCoPO₄, in space group P-1."]}, "run_times": {"this_property": ["r²SCAN relaxation in a fixed cell for the elastic constants, 4 runs (7 atoms, 6×6×6 k-mesh, 5 steps): 12 to 19 s each on 16 vCPUs (AMD EPYC), summing to 59 s.", "r²SCAN relaxation in a fixed cell for the elastic constants (7 atoms, 6×6×6 k-mesh, 1 step): 9 s on 4 vCPUs (Intel Xeon).", "Together these used 16 vCPU-minutes."]}}